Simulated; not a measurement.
{"formula": "CdIn4As4Se", "space_group": "R3m", "property": "point defect", "of": {"defect": "F on Se's site"}, "method": {"name": "r²SCAN+rVV10 supercell at one k-point, searched from several starting structures in PBEsol, corrected for its size, and set against HSE06's band edges", "program": "VASP 6.6.1, with our DFT code for the band edges and the permittivity, and pydefect 0.10.1 for the correction"}, "notes": ["F₂ is taken as no richer than at 1000 K and 1 bar, and all else is at 0 K.", "Only the nearest neighbours are listed, so longer bonds may be left out."], "caution": "Some of these results are doubtful; see the notes after them.", "structure": {"cell": {"a": 4.299, "c": 52.852}, "sites": [["Cd", "3a", 0, 0, 0], ["In", "3a", 0, 0, 0.1983], ["In", "3a", 0, 0, 0.3986], ["In", "3a", 0, 0, 0.5978], ["In", "3a", 0, 0, 0.7984], ["As", "3a", 0, 0, 0.049], ["As", "3a", 0, 0, 0.2484], ["As", "3a", 0, 0, 0.4488], ["As", "3a", 0, 0, 0.8486], ["Se", "3a", 0, 0, 0.6474]], "relaxed_in": "r²SCAN+rVV10", "starting_structure": "a calculated one, made by putting other elements into a structure from the Materials Project or the Crystallography Open Database and relaxing it with the learned potential PET-OMat"}, "values": {"host_band_gap_eV": 0.43, "stable_charges": [1, 0], "further_charges_may_be_stable": true, "transition_levels": [{"charges": "+1/0", "above_valence_band_eV": null, "below_conduction_band_eV": null}], "formation_energy_with_fermi_level_at_valence_band_top_eV": {"+1": 0.65, "0": null, "-1": 1.94}, "formation_energy_with_fermi_level_in_mid_gap_eV": 0.86, "growth_for_these_energies": {"favours_the_defect": "most", "chemical_potentials_from_elements_at_0_K_eV": {"F": -3.79, "Se": -1.45}, "in_equilibrium_with": ["the phases into which the crystal would decompose, in its place", "elemental Cd", "solid CdSe from the Materials Project", "solid CdF₂ from the Materials Project"]}}, "ground_state": {"method": "r²SCAN+rVV10", "program": "our DFT code", "energy_above_hull_meV_per_atom": 8, "magnetic_order": "none"}, "notes_on_the_results": {"notes": ["Charges from +1 to −1 were calculated, in a supercell of 70 atoms whose images lie 11.4 Å apart. There, at one mean-value k-point, away from Γ, VASP relaxed 13 defect structures with PBEsol, and then, with r²SCAN+rVV10, the best at each charge that the defect held. A relaxation stops, often at its first step in the second functional, once it is predicted to gain under 4 meV more in the first or 8 meV in the second, and that gain is counted. One that runs out of steps may have up to 50 meV left. The size correction (after Kumagai and Oba) uses a static permittivity of 12.9 to 13.0 by axis, from our DFT code's perturbation theory with r²SCAN. That functional gives this crystal a direct gap of only 0.16 eV, so the permittivity is a rough one, from a coarse k-mesh that avoids the points of high symmetry.", "Aligned by the mean electrostatic potential, HSE06's valence-band top lies 0.14 eV below r²SCAN+rVV10's, and its conduction-band bottom 0.16 eV above r²SCAN+rVV10's, whose gap is 0.13 eV with the supercell's settings. Unless it is said below, a deep level stays put while those edges move, so its depth changes by that edge's shift.", "The level (+1/0) isn't settled: at a charge of 0, not every starting structure settled in the search for a distortion that traps its electron. It isn't known whether the defect can turn negative.", "At a charge of +1, it has 1 In at 2.21 Å and 2 Cd at 2.52 to 2.56 Å, where Se had 1 In at 2.62 Å and 3 Cd at 2.68 Å (of which 1 Cd is now 3.75 Å away), and lies 0.6 Å off the site.", "At a charge of −1 it or the atoms near it can rearrange, but the best such structure that was found misses being stable by 0.43 eV where it comes nearest: it has 2 Cd at 2.29 Å and 1 In at 2.45 Å, where Se had 1 In at 2.62 Å and 3 Cd at 2.68 Å (of which 1 Cd is now 3.34 Å away), and lies 1.2 Å off the site, and one In atom has moved 1.0 Å towards the defect's site.", "These energies put the crystal 8 meV per atom above its competing phases of other formulas, which is within the functional's error, so it is taken as level with them, which narrows the chemical potentials' range or fixes them.", "These further numbers aren't settled. By r²SCAN+rVV10's own states, at +1, 0 and −1, (+1/0) lies 0.51 eV inside the conduction band.", "These numbers aren't settled, and are only for information. With the Fermi level at the valence-band top, the formation energy came out at 1.07 eV or less at a charge of 0. A bound isn't a run's energy, but that of the next charge with a weakly bound carrier added.", "The remaining notes are on the crystal's structure and ground state.", "In r²SCAN+rVV10, a gap as narrow as this crystal's is often half the real one, or less."], "on_the_method": {"known_error": "Twenty donors' levels were 0.15 eV from measured ones on average, but the seven deeper than 0.1 eV were 0.4 off and the worst 1.4; formation energies were 0.5 eV off for Schottky and Frenkel pairs, nearly all in halides, and a like calculation of neutral oxygen vacancies was 0.8 eV off."}}, "run_times": {"this_property": ["Our DFT code, r²SCAN single point, 2 runs (10 atoms): 9 s (49 k-points) and 22 s (169 k-points) on 4 vCPUs (AMD EPYC).", "Our DFT code, r²SCAN single point with band energies, 3 runs (10 atoms, 100 k-points): from 14 s (bands at 8 k-points) to 24 s (bands at 55 k-points) on 4 vCPUs (AMD EPYC), summing to 55 s.", "Our DFT code, HSE06 single point (10 atoms, 64 k-points): 96 s on 16 vCPUs (Intel Xeon).", "Our DFT code, HSE06 single point with band energies (10 atoms, 64 k-points, bands at 3 k-points): 1.9 min on 16 vCPUs (Intel Xeon 6975P-C).", "Our DFT code, r²SCAN single point with band energies (10 atoms, 100 k-points, bands at 4 k-points): 31 s on 4 vCPUs (Intel Xeon Platinum 8124M).", "Our DFT code, r²SCAN DFPT permittivity and Born charges with their ground state (10 atoms, 25 k-points): 6.9 min on 4 vCPUs (AMD EPYC).", "Our DFT code, r²SCAN DFPT Γ-point phonons with their ground state (10 atoms, 25 k-points): 43 min on 4 vCPUs (Intel Xeon Platinum 8488C).", "pydefect, finite-size charge corrections, 14 runs: 2 to 3 s each on 4 vCPUs (AMD EPYC), summing to 35 s.", "Its runs, timed or not, include those on the perfect crystal, and any on an element, but not those behind its hull of competing phases."]}}